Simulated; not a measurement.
{"formula": "Pb2HgS3", "space_group": "C2/m", "property": "Bader charges", "method": {"name": "r²SCAN+rVV10, with Bader's analysis of the density", "program": "our DFT code", "known_error": "In our tests on over 100 crystals, our DFT code's and VASP's mean charges of an element differed by 0.01 e in the median, and by about 0.3 e at most, in perchlorates, where our DFT code's match a calculation with all the electrons."}, "notes": ["Sites are numbered by element in the order of the structure's list, and are given only where an element's atoms differ by 0.05 e or more.", "A Bader charge is not an oxidation state: in a salt it's usually smaller, and in an alloy it also counts how the atoms share the space.", "Our own script averages the atoms' charges, and gives any maximum of the density on a bond between two like atoms of a non-metal or metalloid to those atoms.", "The values leave out spin–orbit coupling.", "The remaining notes are on the crystal's structure and ground state.", "Without spin–orbit coupling, the gap in r²SCAN+rVV10 of a compound of Pb, Bi or Po can be far wider than the real one, as it is in PbTe and Bi₂Te₃."], "values": {"mean_charges_e": {"Pb": 1.07, "Hg": 0.59, "S": -0.91}, "charges_of_unlike_sites_e": {"S1": -0.98, "S2": -0.88}, "mean_basin_volumes_Å3": {"Pb": 24.4, "Hg": 22.5, "S": 26.4}}, "structure": {"cell": {"a": 12.485, "b": 5.981, "c": 4.162, "beta": 104.34}, "sites": [["Pb", "4i", 0.3348, 0, 0.3344], ["Hg", "2a", 0, 0, 0], ["S", "2b", 0, 0.5, 0], ["S", "4i", 0.1546, 0, 0.7298]], "relaxed_in": "r²SCAN+rVV10", "starting_structure": "a calculated one from the Alexandria database"}, "ground_state": {"method": "r²SCAN+rVV10", "program": "our DFT code", "energy_above_hull_meV_per_atom": 50, "magnetic_order": "none"}, "notes_on_the_results": {"notes": ["The remaining notes are on the crystal's structure and ground state.", "The crystal's relaxation began in space group C2/c with 12 atoms in the primitive cell, and ended within 0.03 Å of the higher symmetry of space group C2/m."]}, "run_times": {"this_property": ["Our DFT code, r²SCAN+rVV10 single point with Bader charges (6 atoms, 243 k-points): 23 s on 4 vCPUs (Intel Xeon)."]}}